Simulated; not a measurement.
{"formula": "GaIrO4", "space_group": "I4_1md", "property": "electron–phonon coupling and superconductivity", "method": {"name": "An attempt at harmonic phonons and their coupling to the electrons by linear response in r²SCAN, without spin–orbit coupling, and then at the isotropic Eliashberg equations, with an assumed μ* of 0.13, the conventional value (arXiv:cond-mat/9604124), which we take at the phonons' root mean square energy", "program": "dft", "known_error": "In our tests on 39 superconductors it gave 0.3 to 5.5 times the measured transition temperature, and typically 1.3 times, on 20 its λ was typically 1.5 times the value inferred from experiment, and a few metals that hardly superconduct, or don't, got transitions of up to 12 K."}, "notes": ["Spin–orbit coupling is left out, which may matter with Ir.", "The remaining notes are on the crystal's structure and ground state.", "Without a U, r²SCAN can turn an insulating oxide or halide with moments into a metal.", "The magnetic orders were compared without spin–orbit coupling, which is strong on Ir, and can change which is lowest.", "r²SCAN can give a metal moments that are too large, or that the real one lacks, and can choose the wrong order."], "caution": "Some of these results are doubtful; see the notes after them.", "structure": {"cell": {"a": 6.349, "c": 6.137}, "sites": [["Ga", "4a", 0, 0, 0], ["Ir", "4a", 0, 0, 0.4872], ["O", "8b", 0, 0.1948, 0.2429], ["O", "8b", 0, 0.1953, 0.7396]], "relaxed_in": "r²SCAN", "starting_structure": "a calculated one, made by putting other elements into a structure from the Materials Project or the Crystallography Open Database and relaxing it with the learned potential PET-OMat"}, "values": {"electron_phonon_coupling_lambda": null, "superconducting_temperature_K": null}, "ground_state": {"method": "r²SCAN", "program": "dft", "energy_above_hull_meV_per_atom": 0, "magnetic_order": "antiferromagnetic"}, "notes_on_the_results": {"notes": ["No value is given. The ground state has moments, which a run in PBEsol didn't keep, and this calculation is of the crystal without them.", "The run's numbers follow all the same. They may be far off.", "The DFT code relaxed the crystal again in r²SCAN, where its volume is 0.4% smaller. Linear response gave its harmonic phonons and their coupling to the electrons, on a mesh that stands for a supercell 12 Å wide. The electrons' smearing of 0.4 eV, with which the phonons were calculated, can hide a weak charge-density wave. For the sums over the Fermi surface, the phonons and their coupling were interpolated onto a much denser mesh.", "Coupling: λ = 0.13, with 0.28 states per eV per atom at r²SCAN's Fermi level. The phonons that couple have a logarithmic mean of 39.7 meV and a root mean square of 52.8 meV, so λ⟨ω²⟩ = 357 meV². That product goes inversely as the mass of the atoms that move, so it weighs light atoms most, and compares the strength of scattering only between crystals of like masses. The highest phonon is 94.6 meV.", "Phonons under 40.0 meV give half of λ. By wavevector, the 36% of the zone that couples most strongly gives half. The three lowest of the 36 branches give 11%. By the atoms that move, Ga gives 0.02, Ir gives 0.02 and O gives 0.08.", "Transition: the isotropic Eliashberg equations give none down to 0.1 K with an assumed repulsion of μ* = 0.13, or even 0.10.", "The coupling makes the electrons 1 + λ = 1.13 times as heavy, and with that their heat capacity over the temperature is γ = 4.40 mJ/(mol K²) per formula unit. The bands alone give a plasma energy of E = 1.7 eV and a Fermi speed of v = 0.21 × 10⁶ m/s, in the mean over directions. With no isotropic transition, no gap, penetration depth or coherence length is given.", "With an eighth of the points on the mesh for the Fermi surface, λ comes out 1% higher. The full mesh's density of states is within 3% of the converged one. The phonons' own mesh wasn't refined. At q = (0.5, 0, 0.5) in the reciprocal axes of the cell that is given, where a distortion would double the primitive cell, the phonons are merely interpolated, so an instability there could be missed.", "The remaining notes are on the crystal's structure and ground state.", "Spin–orbit coupling takes the ground state's density of states at the Fermi level from 0.13 to 0.24 per eV per atom.", "By the formula's charges, its Ir has four 5d electrons, and in an octahedron spin–orbit coupling usually leaves such an ion with no moment (J = 0). So the real crystal may well have no moments on Ir, and no order of them. In our tests K₂OsBr₆ and Ba₂YIrO₆ kept their moments even with the coupling, though both are really non-magnetic (Warzanowski et al., doi:10.1103/PhysRevB.108.125120, 2023; and Hammerath et al., arXiv:1707.06027, 2017).", "Spin–orbit coupling takes the ground state's largest spin moment from 0.53 to 0.33 μB."]}, "run_times": {"this_property": ["r²SCAN single point, 2 runs (12 atoms): 11 s (72 k-points) and 35 s (9×9×9 k-mesh) on 4 vCPUs (Intel Xeon).", "r²SCAN relaxation (12 atoms, 7×7×7 k-mesh, 6 steps): 10 s on 16 vCPUs (Intel Xeon).", "r²SCAN DFPT electron–phonon coupling with its ground state, Boltzmann resistivity and Eliashberg equations (12 atoms, 432 k-points, 16-point q-mesh, 8,192-point fine k- and q-mesh): 2.7 h on 60 vCPUs (Intel Xeon).", "Together these used 164 vCPU-hours."]}}